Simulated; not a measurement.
{"formula": "KAtCl4", "space_group": "I4/mcm", "property": "refractive index and optical absorption", "method": {"name": "r²SCAN+rVV10 by independent particles, moved to HSE06's gap, without excitons, local fields, phonons or spin–orbit coupling", "program": "dft", "known_error": "In our tests on 54 crystals with direct gaps over 1.2 eV, it missed the refractive index measured below the gap by 3% on average, while Abbe numbers were about a quarter too high, and absorption near the edge was often only half the measured."}, "notes": ["If p, d or f levels of At form a band edge, spin–orbit coupling mixes them, which can brighten a weak or forbidden transition, though not one that parity forbids, and can shrink the spread between polarisations.", "The onsets rest on HSE06's gap, which is too narrow in such halides, and leave out excitons, which lower a real edge and so take back part of that error. In our tests on five, that gap lay from 1.5 eV under the measured edge of absorption to 0.3 above it.", "Coordinates of k are in the reciprocal axes of the conventional cell.", "The remaining notes are on the crystal's structure and ground state.", "Rough estimates, from structures that learned potentials relaxed, put some other structures of this formula higher, and DFT didn't calculate them.", "Nearly all the compounds of At from which the hull is built are copies of like elements' compounds, so a missing competing phase is likelier than usual.", "Spin–orbit coupling, left out unless a result names it, is strong in At. In our r²SCAN tests it raised four astatides' formation energies by 0.2 eV per At atom, lowered KAtF₄'s by as much, and narrowed the astatides' gaps by up to 0.9 eV.", "The gap of a halide in r²SCAN+rVV10 is typically 25 to 35% too narrow, by our tests."], "caution": "Some of these results are doubtful; see the notes after them.", "structure": {"cell": {"a": 7.473, "c": 13.558}, "sites": [["K", "4a", 0, 0, 0.25], ["At", "4d", 0, 0.5, 0], ["Cl", "16l", 0.174, 0.674, 0.134]], "relaxed_in": "r²SCAN+rVV10", "starting_structure": "a guess, made by putting other elements into another crystal's structure, with its cell estimated from like compounds, by learned potentials and a fit to DFT's volumes"}, "values": {"refractive_index_at_long_wavelengths": 1.97, "electronic_permittivity": 3.87, "refractive_index_at_589_nm": 2.06, "refractive_index_at_589_nm_by_polarisation": {"across c": 1.96, "along c": 2.24}, "birefringence_at_long_wavelengths": 0.243, "birefringence_at_589_nm": 0.287, "abbe_number": 14, "onset_of_direct_absorption_at_1_per_μm_eV": 3.49, "onset_above_band_gap_eV": 0.18, "onset_of_direct_absorption_at_10_per_μm_eV": 4.34, "direct_absorption_at_589_nm_per_μm": 0, "efficiency_of_an_ideal_solar_cell_0.5_μm_thick_by_direct_absorption_percent": 0.9}, "ground_state": {"method": "r²SCAN+rVV10", "program": "dft", "energy_above_hull_meV_per_atom": 0, "magnetic_order": "none"}, "notes_on_the_results": {"notes": ["Every transition is moved up by 0.76 eV, which makes the least direct gap 3.32 eV, as in HSE06. That is also its band gap, to within 0.02 eV.", "The transition across r²SCAN+rVV10's least direct gap, at the zone-boundary point k = (0, 0, 1), is forbidden or nearly so: its Kane energy 2|p|²/m is under 0.01 eV. The first transition at that point whose mean Kane energy is 1 eV or more lies 0.94 eV higher.", "Some polarisation reaches 1 per μm at 3.47 eV, but from 3.72 to 4.06 eV none does, and only at 4.23 eV do they all. By axis, it is first reached at 3.47 eV across c and 4.23 eV along c. In between, the strongest absorption falls back to 0.73 per μm, at 3.89 eV.", "Up to 10 eV, the mean ε₂, smoothed by 0.1 eV, has peaks of 9.0 at 4.8 eV and 2.9 at 9.6 eV.", "Spin–orbit coupling, which is left out, widens the least direct gap by 0.11 eV, and may move the onsets by as much.", "A weaker band lies below the main absorption, and the onset at 1 per μm may be either's."]}, "run_times": {"this_property": ["HSE06 single point with band energies (12 atoms, 3×3×3 k-mesh, bands at 7 k-points): 37 s on 16 vCPUs (Intel Xeon).", "r²SCAN+rVV10 single point with independent-particle optics, 2 runs (12 atoms, 75 k-points): 20 s (1 k-point for the optics, 28 empty bands) and 1.8 min (66 empty bands, k·p interpolation between the k-points) on 4 vCPUs (AMD EPYC).", "Together these used 19 vCPU-minutes."]}}